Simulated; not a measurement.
{"formula": "TlSc(SO4)2", "space_group": "P-3m1", "property": "Bader charges", "method": {"name": "r²SCAN, with Bader's analysis of the density", "program": "our DFT code", "known_error": "In our tests on over 100 crystals, our DFT code's and VASP's mean charges of an element differed by 0.01 e in the median, and by about 0.3 e at most, in perchlorates, where our DFT code's match a calculation with all the electrons."}, "notes": ["A Bader charge is not an oxidation state: in a salt it's usually smaller, and in an alloy it also counts how the atoms share the space.", "Our own script averages the atoms' charges, and gives any maximum of the density on a bond between two like atoms of a non-metal or metalloid to those atoms.", "The values leave out spin–orbit coupling.", "The remaining notes are on the crystal's structure and ground state.", "The gap in r²SCAN is typically 20 to 30% too narrow, by our tests."], "structure": {"cell": {"a": 5.263, "c": 7.964}, "sites": [["Tl", "1a", 0, 0, 0], ["Sc", "1b", 0, 0, 0.5], ["S", "2d", "1/3", "2/3", 0.2775], ["O", "2d", "1/3", "2/3", 0.0957], ["O", "6i", 0.1811, 0.8189, 0.3431]], "relaxed_in": "r²SCAN", "starting_structure": "a calculated one from the Materials Cloud three-dimensional crystals database, as copied in the data set Massive Atomic Diversity"}, "values": {"mean_charges_e": {"Tl": 0.9, "Sc": 2.24, "S": 4.14, "O": -1.43}, "mean_basin_volumes_Å3": {"Tl": 30.5, "Sc": 8.3, "S": 3.5, "O": 16.6}}, "ground_state": {"method": "r²SCAN", "program": "our DFT code", "energy_above_hull_meV_per_atom": 9, "magnetic_order": "none"}, "notes_on_the_results": {"notes": ["The basins leave out 7% of the cell, where the density is under 0.001 electrons per bohr³.", "The remaining notes are on the crystal's structure and ground state.", "The crystal lies 9 meV per atom above another structure of this formula, one built by analogy with a form of TlScSe₂O₈, in space group C2/m."]}, "run_times": {"this_property": ["Our DFT code, r²SCAN single point with Bader charges (12 atoms, 240 k-points): 24 s on 4 vCPUs (AMD EPYC)."]}}